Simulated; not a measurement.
{"material": "bilayer Bi₂S₃", "family": "van der Waals bilayers", "design": {"layer": "Bi2S3"}, "joint": "bilayer Bi₂S₃", "method": "Two layers in vacuum, at 0 K, with their atoms and lattice relaxed in r²SCAN+rVV10 (PAW, 500 eV, and 700 eV for the lattice). They are also pressed up to 1.2 Å closer and relaxed again, and the lower minimum is kept. Stiffnesses are those between the layers' centres of mass, with each plane of atoms free to move as a whole, and that for shear is the mean of two directions. The parted layers keep the joint's lattice. Where a crystal has two unlike gaps that alternate, only one is calculated. Band gaps are found on a k-mesh, where any spin–orbit shift is r²SCAN's, and any shift to HSE06 is interpolated from a mesh that may be coarser. Energies and forces have no spin–orbit coupling or dipole correction. No other stacking, magnetic order or charge-density wave is sought.", "check_against_measurements": {"summary": "Against the shear modes of few-layer graphene, hBN and 18 stacks of chalcogenides, measured by Raman scattering or pump and probe, the mean shear stiffness was 38% off in a change between two of them, and it met the check's bar only without Bi₂Te₃ (Zhao et al., 2014), which had been set aside beforehand. It was too low in every case, and by 26 to 62% in the tellurides, among them MnBi₂Te₄ (Bartram et al., 2022), the only magnet or ternary, and one crystal's softer direction was threefold off (Froehlicher et al., 2017). Against breathing modes the normal stiffness was too low in 17 of 20 crystals, and most of its error is from Bi₂Te₃ and MnBi₂Te₄, whose measurements others contradict. The gap was 0.15 Å wider on average than 26 bulk crystals' (Crystallography Open Database), or 0.08 Å without the four whose outermost atoms are pnictogens. The work of separation missed its bar, and at 0.19 J/m² off in a change did no better than predicting none.", "properties": {"shear stiffness": {"bar": "met", "least_change_taken_as_resolved": "40%"}, "normal stiffness": {"bar": "missed, with an error in a change of 76% on all 20 crystals, against a bar of 28%, and 104% for predicting no change", "least_change_taken_as_resolved": "80%"}, "gap between the layers": {"bar": "missed, with an error in a change of 0.33 Å, against a bar of 0.15, and 0.64 for predicting no change", "least_change_taken_as_resolved": "0.35 Å"}}, "failed": {"work of separation": "an error in a change of 0.19 J/m², against a bar of 0.10 and 0.19 for predicting no change"}}, "start": "The layers began as they lie in a library's structure of the crystal, which a learned potential had relaxed. The library doesn't list that structure as measured. Their gap began at 3.17 Å. Once relaxed, they were pressed 1.2 Å closer and relaxed again, which led to the same energy, within 0.002 J/m².", "spins": "The calculation has no spin polarisation.", "k_mesh": [16, 16], "values": {"normal_stiffness_GPa_per_nm": 39.4, "breathing_mode_per_cm": 19.0, "breathing_mode_share_of_rigid_motion": 1.0, "shear_stiffness_GPa_per_nm": 16.4, "shear_modes_per_cm": [12.3, 12.3], "gap_between_outermost_nuclei_angstrom": 2.789, "nearest_atoms": "S–S", "nearest_distance_angstrom": 3.63, "work_of_separation_J_per_m2": 0.27, "rigid_pull_angstrom_and_J_per_m2": [[-0.356, 0.0373], [-0.176, 0.0078], [0.004, 0.0], [0.184, 0.0063], [0.364, 0.0212], [0.544, 0.0405], [0.724, 0.0617], [0.904, 0.0829], [1.084, 0.103]], "one_layer_as_it_lies_in_the_joint": {"method": "HSE06 plus r²SCAN's spin–orbit shift", "band_gap_eV": 1.14}, "bilayer": {"method": "HSE06 plus r²SCAN's spin–orbit shift", "band_gap_eV": 0.86}}, "structure_before_relaxing": {"lattice_angstrom": [[4.0628, 0.0, 0.0], [-2.0314, 3.5185, 0.0], [0.0, 0.0, 32.4]], "symbols": ["Bi", "Bi", "S", "S", "S", "Bi", "Bi", "S", "S", "S"], "positions_angstrom": [[0.0, 0.0, 9.49], [2.031, 1.173, 13.181], [0.0, 2.346, 11.336], [2.031, 1.173, 8.057], [0.0, 0.0, 14.614], [2.031, 1.173, 19.219], [0.0, 2.346, 22.91], [0.0, 0.0, 21.064], [0.0, 2.346, 17.786], [2.031, 1.173, 24.343]], "layer": [0, 0, 0, 0, 0, 1, 1, 1, 1, 1]}, "structure": {"lattice_angstrom": [[4.0119, 0.0, 0.0], [-2.0059, 3.4744, 0.0], [0.0, 0.0, 30.24]], "symbols": ["Bi", "Bi", "S", "S", "S", "Bi", "Bi", "S", "S", "S"], "positions_angstrom": [[0.0, 0.0, 8.555], [2.006, 1.158, 12.29], [0.0, 2.316, 10.424], [2.006, 1.158, 7.123], [0.0, 0.0, 13.724], [2.006, 1.158, 17.946], [0.0, 2.316, 21.681], [0.0, 0.0, 19.812], [0.0, 2.316, 16.512], [2.006, 1.158, 23.113]], "layer": [0, 0, 0, 0, 0, 1, 1, 1, 1, 1]}, "run_times": ["r²SCAN+rVV10 relaxation of the lattice in the DFT code, 2 runs (10 atoms): 29 to 57 s each on 16 vCPUs (AMD EPYC).", "r²SCAN+rVV10 relaxation (10 atoms): 10 s on 16 vCPUs (AMD EPYC).", "r²SCAN+rVV10 relaxation, 2 runs (5 atoms): 23 s each on 4 vCPUs (AMD EPYC).", "r²SCAN+rVV10 single points, 6 runs (10 atoms): 86 to 250 s each on 16 vCPUs (AMD EPYC).", "r²SCAN+rVV10 band edges, 4 runs (5 to 10 atoms): 4 to 19 s each on 16 vCPUs (AMD EPYC, Intel Xeon).", "r²SCAN spin–orbit band edges, 2 runs (5 to 10 atoms): 19 to 36 s each on 16 vCPUs (AMD EPYC).", "HSE06 band edges, 2 runs (5 to 10 atoms): 20 to 33 s each on 16 vCPUs (AMD EPYC)."]}